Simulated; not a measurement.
{"formula": "CrGe2F6", "space_group": "C2/c", "property": "refractive index and optical absorption", "method": {"name": "r²SCAN+U+rVV10 by independent particles, moved to HSE06's gap, without excitons, local fields, phonons or spin–orbit coupling", "program": "dft", "known_error": "We have no test on magnets, and in our tests on 54 other crystals with direct gaps over 1.2 eV, it missed the refractive index measured below the gap by 3% on average."}, "notes": ["In a magnet one shift for all transitions is crude, and those within an ion's own shell, which colour many such crystals, are missing. Local fields would lower the index and the absorption most for light polarised perpendicular to its chains.", "The onsets share the error of HSE06's gap. In our tests on 44 magnetic insulators of 3d metals, HSE06 missed the measured gap, mostly an edge of absorption, by 0.7 eV on average, and was usually too wide.", "The remaining notes are on the crystal's structure and ground state.", "In our tests on five chlorides and bromides, the gap in r²SCAN with a U was up to 1.5 eV too narrow. We have tested no fluoride, whose gap may be several eV too narrow.", "r²SCAN+U+rVV10 can choose the wrong magnetic order, or give one to a crystal that really has none."], "caution": "The crystal's structure or ground state is in some doubt; see the notes after the results.", "values": {"refractive_index_at_long_wavelengths": 1.59, "electronic_permittivity": 2.53, "refractive_index_at_589_nm": 1.61, "refractive_index_at_589_nm_by_polarisation": {"along b": 1.6, "at 10° from c": 1.61, "at 39° from a": 1.63}, "birefringence_at_long_wavelengths": 0.021, "birefringence_at_589_nm": 0.022, "abbe_number": 37, "onset_of_direct_absorption_at_1_per_μm_eV": 4.28, "onset_above_band_gap_eV": 0.08, "onset_of_direct_absorption_at_10_per_μm_eV": 6.13, "direct_absorption_at_589_nm_per_μm": 0, "efficiency_of_an_ideal_solar_cell_0.5_μm_thick_by_direct_absorption_percent": 0.0}, "structure": {"cell": {"a": 10.128, "b": 12.084, "c": 5.522, "beta": 119.03}, "sites": [["Cr", "4e", 0, 0.0907, 0.25], ["Ge", "8f", 0.175, 0.3829, 0.6702], ["F", "8f", 0.1126, 0.0788, 0.0401], ["F", "8f", 0.1415, 0.4806, 0.0147], ["F", "8f", 0.2066, 0.1424, 0.5223]], "relaxed_in": "r²SCAN+U+rVV10 (U = 1 eV on Cr)", "starting_structure": "a calculated one from the Alexandria database"}, "ground_state": {"method": "r²SCAN+U+rVV10", "program": "dft", "energy_above_hull_meV_per_atom": 202, "magnetic_order": "antiferromagnetic"}, "notes_on_the_results": {"notes": ["Every transition is moved up by 1.73 eV, which makes the least direct gap 4.28 eV, as in HSE06. The band gap in HSE06 is 4.20 eV, and without phonons nothing is absorbed between the two.", "The transition across r²SCAN+U+rVV10's least direct gap is weak: its Kane energy 2|p|²/m is 0.05 eV, as a mean over polarisations. The first transition at that point whose mean Kane energy is 1 eV or more lies 2.41 eV higher.", "Some polarisation reaches 1 per μm at 4.28 eV, and at 4.42 eV all of them do, a spread of 0.14 eV. The first polarisation lies along c and the last at 57° from c, 58° apart.", "Up to 11 eV, the mean ε₂, smoothed, has peaks of 0.21 at 4.5 eV, 0.49 at 5.4 eV and 2.8 at 8.0 eV.", "The remaining notes are on the crystal's structure and ground state.", "Another structure of this formula, one from Alexandria in space group P-1, lies 71 meV per atom below the crystal."]}, "run_times": {"this_property": ["HSE06 single point with band energies (36 atoms, 12 k-points, bands at 5 k-points, spin-polarised): 89 s on 32 vCPUs (AMD EPYC).", "r²SCAN+U+rVV10 single point with independent-particle optics, 2 runs (36 atoms, 84 k-points, spin-polarised): 1.9 min (1 k-point for the optics, 80 empty bands) and 68 min (140 empty bands) on 16 vCPUs (AMD EPYC).", "Together these used 20 vCPU-hours."]}}